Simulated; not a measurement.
{"formula": "Zr3RhN", "space_group": "Cmcm", "property": "Bader charges", "method": {"name": "r²SCAN, with Bader's analysis of the density", "program": "our DFT code", "known_error": "In our tests on over 100 crystals, our DFT code's and VASP's mean charges of an element differed by 0.01 e in the median, and by about 0.3 e at most, in perchlorates, where our DFT code's match a calculation with all the electrons."}, "notes": ["Sites are numbered by element in the order of the structure's list, and are given only where an element's atoms differ by 0.05 e or more.", "A Bader charge is not an oxidation state: in a salt it's usually smaller, and in an alloy it also counts how the atoms share the space.", "Our own script averages the atoms' charges, and gives any maximum of the density on a bond between two like atoms of a non-metal or metalloid to those atoms.", "Electrons between the atoms, as in an electride, count as an atom's unless the density has a maximum there."], "structure": {"cell": {"a": 3.284, "b": 11.532, "c": 8.9}, "sites": [["Zr", "4c", 0, 0.0582, 0.25], ["Zr", "8f", 0, 0.371, 0.0596], ["Rh", "4c", 0, 0.7477, 0.25], ["N", "4a", 0, 0, 0]], "relaxed_in": "r²SCAN", "starting_structure": "a calculated one from the Alexandria database"}, "values": {"mean_charges_e": {"Zr": 1.42, "Rh": -2.31, "N": -1.95}, "charges_of_unlike_sites_e": {"Zr1": 1.23, "Zr2": 1.51}, "mean_basin_volumes_Å3": {"Zr": 15.0, "Rh": 26.6, "N": 12.7}}, "ground_state": {"method": "r²SCAN", "program": "our DFT code", "energy_above_hull_meV_per_atom": 0, "magnetic_order": "none"}, "run_times": {"this_property": ["Our DFT code, r²SCAN single point with Bader charges (10 atoms, 600 k-points): 37 s on 4 vCPUs (AMD EPYC)."]}}